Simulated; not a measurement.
{"material": "amorphous Sb₂₁Ge₁₀Te₅₉Se₁₀", "nominal_atomic_percent": {"Ge": 10.0, "Sb": 21.0, "Se": 10.0, "Te": 59.0}, "how_its_cells_were_made": "A learned potential (a NEP) cooled 6 melts of about 100 atoms (starting temperature 1200 K) at 0.7 to 2.1 K/ps, under 0.3 GPa, and another, PET-MAD, annealed them. VASP, in r²SCAN+rVV10 without spin, then relaxed each glass's atoms and volume at 0 K. The melts were cooled under a load, which was chosen to bring six trial glasses near their measured densities. So fast a quench leaves more disorder than a real glass has, and the composition may really crystallise or unmix.", "cells": 6, "density": {"method": "The volume that VASP's r²SCAN+rVV10 gave after the learned potential's quench.", "known_error": "It was about 4% under the measured density in 32 chalcogenide glasses and films.", "g_per_cm3": 5.62}, "thermal_conductivity": {"method": "Calculated by the harmonic theory of Allen and Feldman, in r²SCAN+rVV10 without spin, by our plane-wave PAW DFT code. That relaxed each cell's atoms again at its volume, to 0.003 eV/Å, and found its force constants by perturbation theory, at 300 eV and Γ. They were interpolated to 4×4×4 wavevectors, with the long-ranged forces of the Born charges. Those forces are left out in cells 2 and 3, where the filled and empty levels at that k-point, which may be a defect's, lie within 0.5 eV, and the levels there are smeared by 0.05 eV. A mode's diffusivity sums its couplings to the others by the heat flux, and we gave that sum's delta function a Gaussian's standard deviation of 0.27 to 0.29 meV, which is four spacings of the lower half of the modes. The modes have Bose–Einstein statistics, and the structure is frozen at every temperature. Anharmonicity, the long free paths of sound waves, any electrons' heat and a film's interfaces are left out.", "known_error": "It usually reads low, and it failed its check on changes. For about 35 chalcogenide glasses and films at room temperature, it gave a median of about 0.75 of the measured value, and 0.6 to 1.15 for eight in ten. Most bulk selenides read about 0.7, as did Ge₂Sb₂Te₅, the best-measured film, while one laboratory's films and two Te-rich glasses mostly read high. It followed the changes among bulk Ge–Ga–Se glasses, but among like tellurides it did worse than assuming none. Other temperatures are unchecked, and many such glasses soften or crystallise below 600 K.", "numerical_tests": "In tests on about ten chalcogenide cells, another k-point moved the value at 300 K by up to 4%, and the recommended 500 eV by about 1% at most. Leaving out the Born charges' forces lowered it by 2 to 6%. VASP's force constants, with our own sum, gave 7% more in one cell. Twice the atoms moved GeSe₂'s by −1 ± 3%.", "cautions": ["Some of these results are doubtful; see the notes after them."], "at_300_k_w_per_m_k": 0.15, "its_standard_error_over_the_cells": 0.003, "by_cell_at_300_k_w_per_m_k": {"1": 0.143, "2": 0.146, "3": 0.149, "4": 0.162, "5": 0.149, "6": 0.15}, "thermal_diffusivity_at_300_k_mm2_per_s": 0.127, "by_temperature_w_per_m_k": {"100 K": 0.141, "150 K": 0.146, "200 K": 0.148, "250 K": 0.149, "300 K": 0.15, "400 K": 0.15, "500 K": 0.151, "600 K": 0.151}, "notes_on_the_results": {"cautions": ["In cells 2 and 5, some interpolated modes away from Γ are imaginary, and are left out.", "In cell 2, halving or doubling the Gaussian changes the value at 300 K by 27%.", "In cell 2, halving or doubling the Gaussian changes the value at 100 K by 29%."]}}, "minimum_thermal_conductivity": {"method": "Cahill and Pohl's formula, for comparison, with the speeds of sound from Voigt's averages of VASP's r²SCAN+rVV10 elastic constants. For those a learned potential proposed how the ions follow a strain.", "known_error": "It reads high. For about 35 chalcogenides, the value at 300 K was a median 1.3 times the measured one, and 1.1 to 2.1 for eight in ten. Such cells' Young's moduli average about 14% under the measured ones, so the speeds are probably a little low.", "longitudinal_and_transverse_speeds_km_per_s": [2.23, 1.16], "at_300_k_w_per_m_k": 0.24, "at_high_temperature_w_per_m_k": 0.24}, "thermodynamics": {"method": "Our harmonic sums over the same r²SCAN+rVV10 modes of our DFT code, at constant volume.", "known_error": "They weren't checked against measurements. They leave out anharmonicity, expansion, the glass transition and the configurational entropy.", "heat_capacity_j_per_g_k": {"100 K": 0.176, "150 K": 0.195, "200 K": 0.203, "250 K": 0.207, "300 K": 0.21, "400 K": 0.212, "500 K": 0.213, "600 K": 0.214}, "vibrational_entropy_at_300_k_j_per_k_and_mole_of_atoms": 48.9, "zero_point_energy_mev_per_atom": 18.6}, "vibrations": {"method": "Our sums over the same harmonic r²SCAN+rVV10 modes and Allen–Feldman diffusivities of our DFT code, with the cells pooled. A participation ratio is 1 where all atoms share a mode's energy equally.", "known_error": "They weren't checked against measurements. In four cells of various glasses, VASP's wavenumbers agreed within about 5 cm⁻¹ (root mean square). So small a cell describes the lowest band poorly, and overstates a localised mode's participation ratio.", "columns": ["per cent of the modes", "their mean diffusivity in mm²/s", "per cent of the conductivity at 300 K", "their mean participation ratio at Γ", "per cent of the infrared intensity at Γ, by the Born charges of cells 1, 4, 5 and 6"], "by_wavenumber_per_cm": {"0 to 20": [3.5, 0.492, 13.9, 0.41, 1.4], "20 to 40": [12.4, 0.268, 26.8, 0.49, 5.2], "40 to 60": [15.7, 0.185, 23.4, 0.49, 9.0], "60 to 80": [15.6, 0.135, 16.8, 0.45, 13.1], "80 to 100": [10.4, 0.087, 7.1, 0.32, 12.7], "100 to 120": [7.4, 0.06, 3.5, 0.2, 14.4], "120 to 140": [8.5, 0.056, 3.7, 0.23, 15.1], "140 to 160": [9.7, 0.044, 3.3, 0.2, 9.3], "160 to 180": [6.9, 0.023, 1.2, 0.12, 5.9], "180 to 200": [2.1, 0.005, 0.1, 0.04, 2.7], "200 to 220": [2.9, 0.005, 0.1, 0.04, 3.7], "220 to 240": [2.3, 0.004, 0.1, 0.04, 3.6], "240 to 260": [1.4, 0.001, 0.0, 0.04, 2.1], "260 to 280": [0.9, 0.001, 0.0, 0.03, 1.2], "280 to 300": [0.3, 0.002, 0.0, 0.03, 0.7]}}, "dielectric_response": {"method": "Perturbation theory in r²SCAN+rVV10 by our DFT code, on one shifted k-point, with the ions' part from the harmonic modes at Γ. One soft mode can dominate that part in a cell, so these are medians over cells 1, 4, 5 and 6.", "known_error": "These weren't checked against measurements, and defect levels in a quenched cell's gap can inflate them. In 99 chalcogenide cells the electronic constant was a median 6% above that of a method in VASP, and the static one 9%. In cells 1, 4, 5 and 6, the program warned that the k-points may be too few for this response.", "electronic_dielectric_constant": 18.6, "static_dielectric_constant": 50.4, "mean_born_charges_e": {"Ge": 2.39, "Sb": 3.75, "Se": -2.38, "Te": -1.33}}, "notes_on_the_results": {"remarks": ["1 of the 6 melts showed Bragg peaks at first, and ended amorphous only when cooled again, faster."]}, "run_times": ["r²SCAN+rVV10 relaxation, perturbation theory with a field and Allen–Feldman sums in our DFT code, 4 runs (98 to 102 atoms): 2,889 to 4,114 s each on 16 vCPUs (AMD EPYC).", "r²SCAN+rVV10 relaxation, perturbation theory and Allen–Feldman sums in our DFT code, 2 runs (98 to 102 atoms): 1,000 to 3,314 s each on 16 vCPUs (AMD EPYC)."]}